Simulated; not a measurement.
{"formula": "PtSnTe", "space_group": "Pca2_1", "property": "point defect", "of": {"defect": "I on Te's site"}, "method": {"name": "r²SCAN supercell at one k-point, searched from several starting structures in PBEsol, corrected for its size, and set against HSE06's band edges", "program": "VASP 6.6.1, with our DFT code for the band edges and the permittivity, and pydefect 0.10.1 for the correction", "known_error": "Twenty donors' levels were 0.15 eV from measured ones on average, but the seven deeper than 0.1 eV were 0.4 off and the worst 1.4; formation energies were 0.5 eV off for Schottky and Frenkel pairs, nearly all in halides, and a like calculation of neutral oxygen vacancies was 0.8 eV off; those tests had no host whose gap r²SCAN closes."}, "notes": ["I₂ is taken as no richer than at 1000 K and 1 bar, and all else is at 0 K."], "caution": "Some of these results are doubtful; see the notes after them.", "structure": {"cell": {"a": 6.542, "b": 6.567, "c": 6.528}, "sites": [["Pt", "4a", 0.0043, 0.2452, 0], ["Sn", "4a", 0.1286, 0.1189, 0.37], ["Te", "4a", 0.1247, 0.6287, 0.1229]], "relaxed_in": "r²SCAN", "starting_structure": "a calculated one from the Materials Cloud three-dimensional crystals database, as copied in the data set Massive Atomic Diversity"}, "values": {"host_band_gap_eV": 0.17, "stable_charges": [1, 0], "further_charges_may_be_stable": true, "transition_levels": [{"charges": "+1/0", "above_valence_band_eV": 0.16, "below_conduction_band_eV": 0.01, "kind": "shallow donor"}], "formation_energy_with_fermi_level_at_valence_band_top_eV": {"+1": 1.03, "0": 1.19}, "formation_energy_with_fermi_level_in_mid_gap_eV": 1.12, "growth_for_these_energies": {"favours_the_defect": "most", "chemical_potentials_from_elements_at_0_K_eV": {"I": -1.06, "Te": -0.48}, "in_equilibrium_with": ["I₂ gas at 1000 K and 1 bar", "solid PtSn from the Materials Project"]}}, "ground_state": {"method": "r²SCAN", "program": "our DFT code", "energy_above_hull_meV_per_atom": 0, "magnetic_order": "none"}, "notes_on_the_results": {"notes": ["Charges from +1 to −1 were calculated, in a supercell of 48 atoms whose images lie 11.3 Å apart. There, at one mean-value k-point, away from Γ, VASP relaxed ten defect structures with PBEsol, and then, with r²SCAN, the best at each charge that the defect held. A relaxation stops, often at its first step in the second functional, once it is predicted to gain under 4 meV more in the first or 8 meV in the second, and that gain is counted. One that runs out of steps may have up to 50 meV left. The size correction (after Kumagai and Oba) uses a static permittivity of 29 to 30 by axis, from our DFT code's perturbation theory with r²SCAN. That functional gives this crystal a direct gap of only 0.25 eV, so the permittivity is a rough one, from a coarse k-mesh that avoids the points of high symmetry.", "Aligned by the mean electrostatic potential, HSE06's valence-band top lies 0.15 eV below r²SCAN's, and its conduction-band bottom 0.05 eV below r²SCAN's, whose gap is 0.06 eV with the supercell's settings. Spin–orbit coupling is left out, and may narrow that gap by up to a few tenths of an eV. Unless it is said below, a deep level stays put while those edges move, so its depth changes by that edge's shift.", "The level (+1/0) is shallow: no deeper state of its electron was found by a search that began in PBEsol, and a hydrogen-like model with a calculated band mass of 0.41 free-electron masses binds it by under 0.01 eV.", "At a charge of +1, it has 3 Pt at 2.77 to 2.81 Å and 1 Sn at 3.01 Å, where Te had 3 Pt at 2.73 to 2.76 Å and 1 Sn at 2.87 Å.", "This method can miss carriers that trap themselves on low-spin Co in its oxides, so it may miss one on Pt here, and a shallow level may in truth be deep. At a charge of −1 the extra electrons spread widely from each of the search's usual starting structures that settled in PBEsol, whose conduction band lies too low. So four distorted starting structures were relaxed again at a k-point where that band lies 0.25 eV higher. None gave a settled structure with those electrons localised in the gap. A DX centre isn't ruled out.", "With so narrow a gap in r²SCAN the bands are far from parabolic, so the band mass is rough, and so is a shallow level's depth. Only the nearest neighbours are listed, so longer bonds may be left out.", "Another form of this crystal is 4 meV per atom lower, so this one may be unstable to a distortion that this supercell can't hold.", "The remaining notes are on the crystal's structure and ground state.", "Without spin–orbit coupling, a narrow gap in r²SCAN of a compound of Sb, Te, Hg or Tl can be too wide as well as too narrow."]}, "run_times": {"this_property": ["Our DFT code, r²SCAN single point (12 atoms, 36 k-points): 12 s on 4 vCPUs (AMD EPYC).", "Our DFT code, HSE06 single point with band energies, 3 runs (12 atoms, 54 k-points): from 5.0 min (bands at 6 k-points) to 7.9 min (bands at 9 k-points) on 16 vCPUs (Intel Xeon), summing to 20 min.", "Our DFT code, HSE06 single point (12 atoms, 54 k-points): 2.0 min on 16 vCPUs (Intel Xeon).", "Our DFT code, r²SCAN single point with band energies (12 atoms, 5×5×5 k-mesh, bands at 4 k-points): 37 s on 4 vCPUs (Intel Xeon).", "Our DFT code, r²SCAN DFPT permittivity and Born charges with their ground state (12 atoms, 36 k-points): 6.2 min on 16 vCPUs (Intel Xeon).", "Our DFT code, r²SCAN DFPT Γ-point phonons with their ground state (12 atoms, 36 k-points): 28 min on 16 vCPUs (Intel Xeon).", "pydefect, finite-size charge corrections, 9 runs: 2 to 3 s each on 4 vCPUs (Intel Xeon), summing to 21 s.", "Its runs, timed or not, include those on the perfect crystal, and any on an element, but not those behind its hull of competing phases."]}}